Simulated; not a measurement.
{"formula": "Pb2ZrTiO6", "space_group": "P4mm", "property": "large polarons", "method": {"name": "r²SCAN, by Fröhlich's model and Feynman's solution of it, from the band masses, the Born charges and the vibrations at Γ", "program": "dft", "known_error": "In our tests on six simple semiconductors and halides, the electrons' coupling lay within 20% of the value that follows from measurements in five (listed by Devreese, arXiv:cond-mat/0004497) and was half of it in CuCl (whose measured phonon we took from memory), and holes, edges of d or f bands and compounds of Pb, Bi or Po weren't tested."}, "notes": ["Spin–orbit coupling is left out. Where an edge is made of the levels of Pb, other than s levels, it can change that carrier's mass severalfold, and the other values change with the mass.", "Masses are in electron masses, at the polar phonons' energy from each band edge, and α is the Fröhlich coupling. The model leaves out short-range forces, which can trap a carrier whatever its α.", "The remaining notes are on the crystal's structure and ground state.", "The gap in r²SCAN is typically 20 to 30% too narrow, by our tests.", "With spin–orbit coupling a gap in r²SCAN is usually too narrow, so it needn't be nearer the real one than the gap without."], "caution": "Some of these results are doubtful; see the notes after them.", "values": {"electron_frohlich_coupling": 3.29, "electron_polaron_binding_meV": 186, "electron_polaron_mass_m_e": 3.2, "hole_frohlich_coupling": 2.12, "hole_polaron_binding_meV": 118, "hole_polaron_mass_m_e": 0.92, "mean_longitudinal_polar_phonon_meV": 54}, "structure": {"cell": {"a": 5.646, "c": 4.325}, "sites": [["Pb", "2c", 0.5, 0, 0], ["Zr", "1a", 0, 0, 0.4383], ["Ti", "1b", 0.5, 0.5, 0.4484], ["O", "1a", 0, 0, 0.8945], ["O", "1b", 0.5, 0.5, 0.8512], ["O", "4d", 0.2583, 0.2583, 0.3533]], "relaxed_in": "r²SCAN", "starting_structure": "a calculated one from the Materials Project"}, "ground_state": {"method": "r²SCAN", "program": "dft", "energy_above_hull_meV_per_atom": 21, "magnetic_order": "none"}, "notes_on_the_results": {"notes": ["ε∞ is 5.77 and ε₀ is 112, and 1/ε∞ − 1/ε₀, as a mean over directions, is 0.162. The longitudinal polar modes that screen most lie between 14 and 96 meV. One mean stands for them only roughly.", "Electrons, at Z: the conductivity mass is 1.1, and α uses ⟨√m⟩² = 1.5. Summed over the polar modes, α is 3.29, and with a mean phonon of 54 meV the length √(ħ/2mω) is 6.8 Å. The polaron is bound by 186 meV, and its mass is 3.2. With the band's anisotropy, the coupling is taken to add to the polaron's mass as α = 4.30 would in a round band. By direction and band, the masses run from about 0.72 to 14 or more, so one mass stands for them only roughly. At 0.73 Å⁻¹ from this edge the band is still within 0.02 eV of it, where even the heaviest fitted mass would put it 0.14 eV away. So these carriers are heavier along that way than the model takes them to be, and their values are rough.", "Holes, at M: the conductivity mass is 0.60, and α uses ⟨√m⟩² = 0.62, over 2 bands. Summed over the polar modes, α is 2.12, and with a mean phonon of 54 meV the length √(ħ/2mω) is 10.7 Å. The polaron is bound by 118 meV, and its mass is 0.92. The bands' mixing, which is left out, would make the polaron heavier. By direction and band, the masses run from about 0.35 to 1.1 or more, so one mass stands for them only roughly.", "The remaining notes are on the crystal's structure and ground state.", "The crystal's relaxation began in space group P1 with 10 atoms in the primitive cell, and ended within 0.03 Å of the higher symmetry of space group P4mm."]}, "run_times": {"this_property": ["r²SCAN DFPT Γ-point phonons, permittivity and Born charges with their ground state (10 atoms, 64 k-points, further k-points of its own for the field's response): 40 s on 16 vCPUs (AMD EPYC).", "r²SCAN DFPT Γ-point phonons with their ground state (10 atoms, 250 k-points): 55 s on 16 vCPUs (AMD EPYC).", "r²SCAN single point with band energies, 2 runs (10 atoms, 64 k-points, bands at 189 k-points): 13 s each on 16 vCPUs (AMD EPYC).", "r²SCAN single point with band energies, 3 runs (10 atoms, 64 k-points): from 13 s to 27 s (both of those: bands at 34 k-points) on 4 vCPUs (AMD EPYC), summing to 64 s.", "Together these used 37 vCPU-minutes."]}}